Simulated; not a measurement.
{"material": "amorphous In₇₅Si₂₅ oxide", "nominal_atomic_percent": {"In": 28.57, "O": 61.9, "Si": 9.52}, "how_its_cells_were_made": "The learned potential PET-MAD-S 1.6 cooled 6 melts of about 98 atoms (starting temperature 3500 to 4200 K) at 78 to 93 K/ps, with its pressure corrected to DFT's, to 45% of their starting temperature, and then to 300 K in a few ps. VASP, in r²SCAN+rVV10 without spin, then relaxed each glass's atoms and volume at 0 K. Springs kept the hot anions from pairing. So fast a quench leaves more disorder than a real glass has, and the composition may really crystallise or unmix.", "cell": "Number 3 of 6. One cell's values scatter about the glass's.", "atoms_in_the_cell": {"In": 28, "O": 60, "Si": 9}, "structure": {"method": "A learned potential's quench, last relaxed in r²SCAN+rVV10 by our DFT code.", "cubic_cell_side_angstrom": 11.001, "positions_angstrom": {"In": [[10.47, 3.39, 8.63], [6.85, 5.9, 1.39], [2.17, 2.43, 6.28], [8.14, 5.56, 7.77], [7.68, 0.56, 3.86], [5.04, 9.56, 6.5], [3.1, 1.19, 1.74], [2.27, 0.21, 10.02], [0.5, 2.46, 0.43], [5.24, 1.85, 6.74], [0.4, 0.23, 4.51], [5.39, 0.02, 9.89], [7.2, 7.95, 4.32], [0.95, 5.96, 10.76], [3.76, 8.45, 1.18], [3.32, 4.84, 1.07], [6.14, 2.62, 1.06], [0.13, 0.24, 7.85], [8.69, 0.22, 10.61], [2.83, 8.04, 9.12], [10.61, 8.38, 8.9], [0.94, 7.41, 3.34], [5.08, 6.46, 6.81], [9.79, 2.95, 5.48], [6.95, 9.23, 1.16], [8.15, 0.06, 7.25], [1.19, 4.21, 3.28], [0.75, 5.93, 6.77]], "O": [[2.93, 6.95, 10.99], [8.93, 7.79, 5.32], [8.37, 3.9, 9.09], [8.51, 4.06, 4.45], [5.3, 4.59, 1.2], [1.34, 9.7, 8.87], [5.9, 3.85, 4.35], [9.55, 10.31, 8.94], [9.4, 1.98, 0.4], [6.71, 0.29, 0.51], [7.11, 6.04, 3.48], [3.39, 4.41, 3.5], [3.52, 2.63, 7.93], [1.44, 4.03, 7.64], [3.66, 5.26, 7.57], [9.95, 4.78, 7.02], [3.75, 9.56, 10.33], [10.39, 3.31, 2.31], [3.98, 10.29, 4.95], [2.13, 3.11, 1.6], [7.75, 2.04, 2.43], [5.63, 7.69, 1.57], [2.71, 8.5, 3.11], [7.96, 4.12, 1.14], [0.75, 1.68, 9.29], [3.91, 8.1, 7.46], [9.14, 9.64, 0.92], [4.19, 10.31, 2.21], [0.98, 5.85, 4.72], [6.93, 5.56, 6.05], [2.13, 0.18, 3.42], [7.59, 1.19, 8.95], [9.75, 1.86, 7.26], [1.48, 5.79, 1.87], [2.75, 4.37, 10.01], [6.6, 3.16, 7.44], [4.9, 0.14, 7.88], [3.92, 1.25, 10.79], [1.29, 0.54, 0.8], [10.74, 7.73, 10.9], [4.76, 2.2, 2.66], [0.03, 7.93, 6.83], [6.79, 9.15, 9.92], [6.04, 2.85, 10.05], [6.79, 0.62, 5.74], [6.4, 6.78, 8.46], [9.82, 10.19, 6.29], [8.72, 7.48, 8.65], [7.06, 9.2, 7.37], [1.43, 0.53, 6.31], [10.13, 7.57, 2.45], [0.21, 9.11, 4.48], [3.96, 2.41, 5.17], [9.6, 1.14, 4.34], [8.17, 7.34, 0.72], [1.12, 6.74, 8.78], [0.78, 2.86, 4.82], [10.9, 4.24, 10.46], [7.28, 9.67, 3.21], [5.45, 7.85, 5.32]], "Si": [[3.28, 10.01, 3.57], [8.93, 2.96, 1.7], [7.15, 4.85, 4.59], [7.15, 2.81, 8.92], [7.22, 8.2, 8.67], [2.97, 4.1, 8.45], [9.6, 8.06, 1.04], [10.17, 8.71, 5.68], [4.47, 3.28, 3.87]]}}, "density": {"method": "The volume that VASP's r²SCAN+rVV10 gave after the learned potential's quench.", "known_error": "It was 4% from the measured density (root mean square) in 45 oxide glasses and dense films.", "g_per_cm3": 5.52}, "thermal_conductivity": {"method": "Calculated by the harmonic theory of Allen and Feldman, in r²SCAN+rVV10 without spin, by our plane-wave PAW DFT code. That relaxed the cell's atoms again at its volume, to 0.003 eV/Å, and found its force constants by perturbation theory, at 500 eV and Γ. They were interpolated to 4×4×4 wavevectors, with the long-ranged forces of the Born charges. A mode's diffusivity sums its couplings to the others by the heat flux, and we gave that sum's delta function a Gaussian's standard deviation of 1.1 meV, which is four spacings of the lower half of the modes. The modes have Bose–Einstein statistics, and the structure is frozen at every temperature. Anharmonicity, the long free paths of sound waves, any electrons' heat and a film's interfaces are left out.", "known_error": "It usually reads low, and it failed its check on films. For about 55 bulk oxide glasses at room temperature, it gave a median 0.8 of the measured value, and 0.65 to 1.1 for eight in ten. About a quarter of those were measured as diffusivities, which we multiplied by our own heat capacities. For 19 oxide and nitride films the median was 0.8 too, but that range was 0.5 to 1.6, and it predicted the changes between one laboratory's films no better than assuming none. In–Zn and In–Ga–Zn oxides read 0.45 to 0.75, and no oxide of Hf or Zr could be checked. Other temperatures are nearly unchecked, and the cold values can be much lower still, as Si₃N₄'s was at 100 K.", "at_300_k_w_per_m_k": 0.584, "along_x_y_and_z_at_300_k_w_per_m_k": [0.566, 0.583, 0.602], "by_temperature_w_per_m_k": {"100 K": 0.355, "150 K": 0.449, "200 K": 0.511, "250 K": 0.554, "300 K": 0.584, "400 K": 0.62, "500 K": 0.641, "600 K": 0.654}}, "dielectric_response": {"method": "Perturbation theory in r²SCAN+rVV10 by our DFT code, on a shifted 2×2×2 mesh, with the ions' part from the harmonic modes at Γ. One soft mode can dominate that part in a cell.", "known_error": "These weren't themselves checked against measurements. In 356 oxide cells both constants were a median 2% above those of a method in VASP, whose static constant erred by about 25% against measured oxides. That one was 1.6 to 1.8 times too high for five of nine films with much La or Zr, and only 0.4 to 0.6 of the four highest measured constants, those of Nb₂O₅, SrTa₂O₆, LaLuO₃ and a bismuth borate.", "electronic_dielectric_constant": 3.61, "static_dielectric_constant": 10.8, "mean_born_charges_e": {"In": 3.18, "O": -1.97, "Si": 3.24}}, "run_times": ["r²SCAN+rVV10 relaxation, perturbation theory with a field and Allen–Feldman sums in our DFT code (97 atoms): 653 s on 16 vCPUs (AMD EPYC)."]}